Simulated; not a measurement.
{"formula": "BeInF3", "space_group": "Pnma", "property": "effective masses", "method": {"name": "r²SCAN without spin–orbit coupling or phonons, as the bare bands' conductivity masses, averaged over each edge's carriers at 300 K", "program": "The DFT code and BoltzTraP2 26.3.1", "known_error": "In our tests against HSE06 with spin–orbit coupling, r²SCAN's mean masses were 8% off for the electrons of 12 semiconductors and 13% off for the holes of nine, which were mostly too light."}, "notes": ["A carrier's mass is the harmonic mean over directions.", "The distance to the next band is the least at one k-point, among the states within 0.1 eV of the edge.", "Spin–orbit coupling on its heavy atoms can change the masses markedly.", "Coordinates of k are in the reciprocal axes of the conventional cell.", "The remaining notes are on the crystal's structure and ground state.", "The gap of a halide in r²SCAN is typically 25 to 35% too narrow, by our tests."], "values": {"electron_mass_mₑ": 0.55, "electron_masses_by_direction_mₑ": {"along a": 0.41, "along c": 0.43, "along b": 1.4}, "electron_density_of_states_mass_mₑ": 1.3, "effective_density_of_conduction_states_at_300_K_per_cm3": 3.9e+19, "conduction_bottom_at": "zone-boundary point k = (0.5, 0, 0.5)", "distance_to_the_next_conduction_band_eV": 0.0, "hole_mass_mₑ": 1.2, "hole_masses_by_direction_mₑ": {"along c": 0.61, "along a": 2.4, "along b": 2.6}, "hole_density_of_states_mass_mₑ": 1.5, "effective_density_of_valence_states_at_300_K_per_cm3": 4.5e+19, "valence_top_at": "Γ", "distance_to_the_next_valence_band_eV": 0.06}, "structure": {"cell": {"a": 4.67, "b": 11.268, "c": 5.527}, "sites": [["Be", "4c", 0.0487, 0.25, 0.4164], ["In", "4a", 0, 0, 0], ["F", "4c", 0.3782, 0.25, 0.3358], ["F", "8d", 0.0123, 0.634, 0.4553]], "relaxed_in": "r²SCAN", "starting_structure": "a calculated one from the Alexandria database"}, "ground_state": {"method": "r²SCAN", "program": "dft", "energy_above_hull_meV_per_atom": 72, "magnetic_order": "none"}, "notes_on_the_results": {"notes": ["Two bands meet at the conduction bottom, to within 5 meV."]}, "run_times": {"this_property": ["r²SCAN single point with band energies, 6 runs (20 atoms, 40 k-points): from 10 s (bands at 42 k-points) to 26 s (bands at 186 k-points) on 16 vCPUs, summing to 1.7 min.", "BoltzTraP2, band interpolation and Boltzmann transport (20 atoms, 6 bands, 698 irreducible k-points): 23 s on 4 vCPUs (AMD EPYC).", "Together these used 28 vCPU-minutes."]}}